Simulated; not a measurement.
{"formula": "SrIr4Si2", "space_group": "P4_2/mnm", "property": "Mössbauer parameters", "of": {"nucleus": "193Ir"}, "method": {"name": "r²SCAN", "program": "dft", "known_error": "These runs use's own PAW data, which differ from the ground state's."}, "notes": ["Spin–orbit coupling is left out, which can move the gradients at and beside Ir. In our tests it moved some heavy elements' by next to nothing, and Bi's in Bi₂Se₃ by over half."], "values": {"sites": {"Ir": {"isomer_shift_mm_per_s": -0.12, "quadrupole_splitting_mm_per_s": -2.15, "Vzz_1e21_V_per_m2": -14.0, "asymmetry": 0.0, "Vzz_axis": "at right angles to c"}}}, "structure": {"cell": {"a": 7.686, "c": 3.835}, "sites": [["Sr", "2a", 0, 0, 0], ["Ir", "8i", 0.1593, 0.5764, 0], ["Si", "4f", 0.2729, 0.2729, 0]], "relaxed_in": "r²SCAN", "starting_structure": "a calculated one from the Alexandria database"}, "ground_state": {"method": "r²SCAN", "program": "dft", "energy_above_hull_meV_per_atom": 83, "magnetic_order": "none"}, "notes_on_the_results": {"notes": ["The parameters are for atoms at rest. Velocities are for the γ ray of 73 keV. The splitting has the sign of eQVzz, for the ground level's tabulated quadrupole moment Q of +751 mb (Stone, IAEA, INDC(NDS)-0833, 2021).", "By Löwdin's projections in the DFT code, Ir's d orbitals hold 8.00 electrons, and dxy + dx²−y² − (dxz + dyz)/2 − dz² is −0.01, with z along the axis of Vzz. These counts move charge from anions to cations, so they compare only between sites with like neighbours, and to about 0.03 electron. A positive imbalance makes Vzz more positive, but uneven p orbitals, which aren't counted, often outweigh it.", "The isomer shift is against Ir metal, from the density at the nucleus by a straight line that is fitted to the measured shifts of 7 sites. So few sites make the known error itself unsure, and five of them are complex ions, which we calculated in salts of our own choice."]}, "run_times": {"this_property": ["r²SCAN single point with electric field gradients (14 atoms, 792 k-points): 97 s on 4 vCPUs (Intel Xeon).", "r²SCAN single point with electric field gradients on a coarser k-mesh as a check (14 atoms, 400 k-points): 49 s on 4 vCPUs (Intel Xeon).", "r²SCAN single point (14 atoms, 400 k-points): 56 s on 4 vCPUs (Intel Xeon).", "Together these used 13 vCPU-minutes."]}}